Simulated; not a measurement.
{"formula": "SrEuZnN2", "space_group": "I4mm", "property": "magnetic ground state among collinear orders", "method": {"name": "r²SCAN", "program": "dft", "known_error": "On compounds whose moments are Eu's in our tests, it told rightly whether a magnet has a net moment or is an antiferromagnet in 40 of 65, gave a net moment to 25 of the 51 antiferromagnets, and gave moments to all 6 that have no magnetic order. Its competing phases and elements may have used any of our builds. Put on one zero, their energies agreed within 0.13 meV per atom in nine of ten, but about one magnetic run in fifty ended in another state."}, "notes": ["The moments are spins alone, and a site's is that within a sphere whose radius is about 0.4 of its atom's shortest bond.", "A label such as N2 counts that element's sites, in the structure's order.", "The polarisation is averaged over about 0.1 eV.", "r²SCAN can make the volume of a compound of divalent Eu 5% too small.", "r²SCAN can choose the wrong magnetic order in a metal."], "caution": "Some of these results are doubtful; see the notes after them.", "structure": {"cell": {"a": 3.788, "c": 12.535}, "sites": [["Sr", "2a", 0, 0, 0], ["Eu", "2a", 0, 0, 0.3132], ["Zn", "2a", 0, 0, 0.6508], ["N", "2a", 0, 0, 0.5034], ["N", "2a", 0, 0, 0.7971]], "relaxed_in": "r²SCAN", "starting_structure": "a calculated one from the Open Quantum Materials Database"}, "values": {"magnetic_order": "ferromagnetic", "kind_of_order_is_decided_in_this_method": true, "net_moment_μB_per_formula_unit": 6.99, "magnetisation_T": 0.91, "site_moments_μB": {"Eu": 6.49, "N2": -0.09}, "spin_polarisation_at_fermi_level_percent": 94, "list_of_orders": [{"order": "parallel spins", "energy_meV_per_magnetic_atom": 0}, {"order": "spins opposed in none of the Eu–Eu pairs at 3.79 Å, none at 5.36 Å and half at 6.82 Å", "energy_meV_per_magnetic_atom": 9.2}, {"order": "spins opposed in none of the Eu–Eu pairs at 3.79 Å, none at 5.36 Å and all at 6.82 Å", "energy_meV_per_magnetic_atom": 17.6}, {"order": "spins opposed in all of the Eu–Eu pairs at 3.79 Å, none at 5.36 Å and half at 6.82 Å", "energy_meV_per_magnetic_atom": 31}, {"order": "spins opposed in half of the Eu–Eu pairs at 3.79 Å, all at 5.36 Å and half at 6.82 Å", "energy_meV_per_magnetic_atom": 34}]}, "ground_state": {"method": "r²SCAN", "program": "dft", "energy_above_hull_meV_per_atom": 30}, "notes_on_the_results": {"notes": ["By their coarse meshes of k-points, the list's energies can be several meV off.", "The pairs that N bridges at over 140° are Eu–N–Eu at 5.36 Å (171°).", "This is the lowest state found from nine collinear starts. The list's distances and energies, per Eu, are from rougher runs with fewer k-points, on the structure relaxed from parallel spins. With the full k-points, and relaxed only where that promised a gain, the best other state of short period (spins opposed in none of the pairs at 3.79 Å, none at 5.36 Å and all at 6.82 Å) lies 17.0 meV per Eu higher. An order that turns over less often, as with two layers up and two down, or unevenly, as with one spin in four, lies closer to parallel spins, at +8.8 meV per Eu with the full k-points, but isn't counted as the best other state.", "The minority spin has a gap of 1.22 eV, with the Fermi level within 0.05 eV of its upper edge. r²SCAN puts europium's filled 4f states too high, which often closes a gap, and then makes its magnetic order and spin polarisation unreliable. In that functional the crystal's electrons nearly fill whole bands, so the real one may well be a semiconductor."]}}